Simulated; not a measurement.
{"formula": "YMg11Rh", "space_group": "C2/m", "property": "electric field gradients and quadrupole couplings", "method": {"name": "r²SCAN", "program": "dft", "known_error": "In our tests on 74 crystals, 83 quadrupole couplings of various elements lay typically 10% from the measured ones, and within 25% four times in five, though small ones can be far off."}, "notes": ["The gradients are for atoms at rest. Vzz is the tensor's principal value of largest size. A coupling is the size of eQVzz/h, for the isotope's tabulated quadrupole moment Q (Stone, IAEA, INDC(NDS)-0833, 2021). A site's number counts its element's sites in the structure's order."], "caution": "Some of these results are doubtful; see the notes after them.", "structure": {"cell": {"a": 5.69, "b": 14.172, "c": 7.606, "beta": 111.55}, "sites": [["Y", "2a", 0, 0, 0], ["Mg", "2c", 0, 0, 0.5], ["Mg", "4e", 0.25, 0.25, 0], ["Mg", "8j", 0.0944, 0.3983, 0.2197], ["Mg", "8j", 0.1986, 0.1657, 0.3605], ["Rh", "2d", 0, 0.5, 0.5]], "relaxed_in": "r²SCAN", "starting_structure": "a calculated one from the Alexandria database"}, "values": {"sites": {"Y": {"Vzz_1e21_V_per_m2": -1.72, "asymmetry": 0.45}, "Mg1": {"Vzz_1e21_V_per_m2": -2.01, "asymmetry": 0.43, "Vzz_axis": "towards a neighbouring Rh", "isotope": "25Mg", "quadrupole_coupling_size_MHz": 9.65, "highest_NQR_line_MHz": 2.8}, "Mg2": {"Vzz_1e21_V_per_m2": 0.67, "asymmetry": 0.54, "Vzz_axis": "at 87° to its shortest bond (to Mg)", "isotope": "25Mg", "quadrupole_coupling_size_MHz": 3.22, "highest_NQR_line_MHz": 0.92}, "Mg3": {"Vzz_1e21_V_per_m2": -1.21, "asymmetry": 0.68, "Vzz_axis": "towards a neighbouring Rh", "isotope": "25Mg", "quadrupole_coupling_size_MHz": 5.84, "highest_NQR_line_MHz": 1.63}, "Mg4": {"Vzz_1e21_V_per_m2": -0.98, "asymmetry": 0.48, "Vzz_axis": "towards a neighbouring Rh", "isotope": "25Mg", "quadrupole_coupling_size_MHz": 4.69, "highest_NQR_line_MHz": 1.35}, "Rh": {"Vzz_1e21_V_per_m2": -1.36, "asymmetry": 0.33}}}, "ground_state": {"method": "r²SCAN", "program": "dft", "energy_above_hull_meV_per_atom": 36, "magnetic_order": "none"}, "notes_on_the_results": {"notes": ["At Y and Rh, a coarser mesh of k-points may change the gradient by up to a quarter, or by 0.04 × 10²¹ V/m² where it is small."]}, "run_times": {"this_property": ["r²SCAN single point with electric field gradients, 2 runs (13 atoms): 9 s (375 k-points) and 24 s (756 k-points) on 16 vCPUs (AMD EPYC)."]}}